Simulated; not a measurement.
{"formula": "NaCl5", "space_group": "Cm", "property": "band gap", "method": {"name": "HSE06, without phonons or spin–orbit coupling, but for the values that name the coupling", "program": "dft", "known_error": "In our tests on 150 semiconductors to which it gave 1 to 4 eV, HSE06 missed the measured gap by 0.3 eV on average, and was up to about 1 eV too narrow in ionic ones."}, "notes": ["Coordinates of k are in the reciprocal axes of the conventional cell."], "caution": "The crystal's structure or ground state is in some doubt; see the notes after the results.", "values": {"band_gap_eV": 3.15, "gap_type": "indirect", "valence_top_at": "zone-boundary point k = (1, 0, −0.5)", "conduction_bottom_at": "Γ", "least_direct_gap_eV": 3.36, "least_direct_gap_at": "zone-boundary point k = (1, 0, 0)", "band_gap_with_spin_orbit_eV": 3.14}, "structure": {"cell": {"a": 9.076, "b": 3.9, "c": 9.032, "beta": 96.15}, "sites": [["Na", "2a", 0, 0, 0], ["Cl", "2a", 0.2967, 0, 1.0114], ["Cl", "2a", 0.408, 0, 0.6129], ["Cl", "2a", 0.5225, 0, 0.2366], ["Cl", "2a", 0.5875, 0, 0.7648], ["Cl", "2a", 0.7111, 0, 0.3857]], "relaxed_in": "r²SCAN+rVV10", "starting_structure": "a calculated one from the Alexandria database"}, "ground_state": {"method": "r²SCAN+rVV10", "program": "dft", "energy_above_hull_meV_per_atom": 76, "band_gap_eV": 2.01, "magnetic_order": "none"}, "notes_on_the_results": {"notes": ["The gap with spin–orbit coupling is HSE06's, less the 0.01 eV that the coupling takes from the gap in r²SCAN on this structure.", "The remaining notes are on the crystal's structure and ground state.", "The crystal's relaxation moved far from the starting structure."]}, "run_times": {"this_property": ["HSE06 single point with band energies (6 atoms, 81 k-points, bands at 5 k-points): 7 s on 16 vCPUs (AMD EPYC).", "r²SCAN single point, 2 runs (6 atoms): 6 s (72 k-points) and 8 s (240 k-points) on 4 vCPUs (AMD EPYC).", "r²SCAN single point with band energies, 2 runs (6 atoms, 72 k-points): 5 s (bands at 15 k-points) and 10 s (bands at 113 k-points) on 4 vCPUs (AMD EPYC).", "r²SCAN+SOC single point with band energies (6 atoms, 72 k-points, with a search for the band edges over many further k-points): 9 s on 16 vCPUs (AMD EPYC).", "Together these used 6.2 vCPU-minutes.", "Of these, the runs added for a study of the band edges with spin–orbit coupling (methods run: r²SCAN, r²SCAN+SOC) used 4.3 vCPU-minutes.", "A calculation may also rest on runs that weren't added for it."]}}